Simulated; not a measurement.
{"formula": "Y5MgAg6", "space_group": "Immm", "property": "Bader charges", "method": {"name": "r²SCAN, with Bader's analysis of the density", "program": "our DFT code", "known_error": "In our tests on over 100 crystals, our DFT code's and VASP's mean charges of an element differed by 0.01 e in the median, and by about 0.3 e at most, in perchlorates, where our DFT code's match a calculation with all the electrons."}, "notes": ["A Bader charge is not an oxidation state: in a salt it's usually smaller, and in an alloy it also counts how the atoms share the space.", "Our own script averages the atoms' charges, and gives any maximum of the density on a bond between two like atoms of a non-metal or metalloid to those atoms.", "Electrons between the atoms, as in an electride, count as an atom's unless the density has a maximum there."], "values": {"mean_charges_e": {"Y": 1.6, "Mg": 1.46, "Ag": -1.57}, "mean_basin_volumes_Å3": {"Y": 16.9, "Mg": 7.9, "Ag": 30.6}}, "structure": {"cell": {"a": 5.067, "b": 7.161, "c": 15.212}, "sites": [["Y", "2a", 0, 0, 0], ["Y", "4i", 0, 0, 0.3351], ["Y", "4j", 0.5, 0, 0.1693], ["Mg", "2d", 0.5, 0, 0.5], ["Ag", "4h", 0, 0.2489, 0.5], ["Ag", "8l", 0, 0.256, 0.1617]], "relaxed_in": "r²SCAN", "starting_structure": "a calculated one from the Alexandria database"}, "ground_state": {"method": "r²SCAN", "program": "our DFT code", "energy_above_hull_meV_per_atom": 23, "magnetic_order": "none"}, "run_times": {"this_property": ["Our DFT code, r²SCAN single point with Bader charges (12 atoms, 320 k-points): 14 s on 16 vCPUs (AMD EPYC)."]}}